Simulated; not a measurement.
{"formula": "Cs3PdH5", "space_group": "P4/mbm", "property": "effective masses", "method": {"name": "r²SCAN without spin–orbit coupling or phonons, as the bare bands' conductivity masses, averaged over each edge's carriers at 300 K", "program": "The DFT code and BoltzTraP2 26.3.1", "known_error": "In our tests against HSE06 with spin–orbit coupling, r²SCAN's mean masses were 8% off for the electrons of 12 semiconductors and 13% off for the holes of nine, which were mostly too light."}, "notes": ["A carrier's mass is the harmonic mean over directions.", "The distance to the next band is the least at one k-point, among the states within 0.1 eV of the edge.", "The remaining notes are on the crystal's structure and ground state.", "The gap in r²SCAN is typically 20 to 30% too narrow, by our tests."], "structure": {"cell": {"a": 8.14, "c": 6.316}, "sites": [["Cs", "2a", 0, 0, 0], ["Cs", "4h", 0.1838, 0.6838, 0.5], ["Pd", "2d", 0, 0.5, 0], ["H", "2b", 0, 0, 0.5], ["H", "8k", 0.3974, 0.8974, 0.1823]], "relaxed_in": "r²SCAN", "starting_structure": "a calculated one from the Materials Project"}, "values": {"electron_mass_mₑ": 0.91, "electron_masses_by_direction_mₑ": {"in the ab plane": 1.0, "along c": 0.73}, "electron_density_of_states_mass_mₑ": 1.7, "effective_density_of_conduction_states_at_300_K_per_cm3": 5.3e+19, "conduction_bottom_at": "M", "distance_to_the_next_conduction_band_eV": 0.0, "hole_mass_mₑ": 0.81, "hole_masses_by_direction_mₑ": {"in the ab plane": 0.79, "along c": 0.86}, "hole_density_of_states_mass_mₑ": 0.78, "effective_density_of_valence_states_at_300_K_per_cm3": 1.7e+19, "valence_top_at": "Z", "distance_to_the_next_valence_band_eV": 0.78}, "ground_state": {"method": "r²SCAN", "program": "dft", "energy_above_hull_meV_per_atom": 0, "magnetic_order": "none"}, "notes_on_the_results": {"notes": ["Two bands meet at the conduction bottom."]}, "run_times": {"this_property": ["r²SCAN single point with band energies, 2 runs (18 atoms, 24 k-points): 11 s (bands at 18 k-points) and 15 s (bands at 24 k-points) on 4 vCPUs (AMD EPYC).", "r²SCAN single point with band energies, 4 runs (18 atoms, 24 k-points): from 10 s (bands at 152 k-points) to 18 s (bands at 320 k-points) on 16 vCPUs (AMD EPYC), summing to 61 s.", "BoltzTraP2, band interpolation and Boltzmann transport (18 atoms, 3 bands, 302 irreducible k-points): 9 s on 4 vCPUs (Intel Xeon).", "Together these used 19 vCPU-minutes."]}}